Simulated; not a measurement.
{"material": "amorphous SiO₂/largely crystalline HfO₂ with an oxide layer of 75% Ti and 25% V", "family": "dipole layers between amorphous silica and largely crystalline hafnia", "design": {"dopant": "V", "codopant": "Ti", "share": 75}, "added_cations_1e14_per_cm2": {"Ti": 5.44, "V": 1.81}, "method": "Learned potentials made this structure. NEP89 quenched the two films, and PET-MAD relaxed them, and then, with every mass set to 25 u, melted the middle of the stack at 5000 K, held it at 3200 K for 4.5 ps, cooled it to 1400 K in 9 ps and then to 100 K, and relaxed it. r²SCAN at 500 eV (PAW, Γ point, dipole correction) then relaxed it for up to 12 steps, towards 0.12 eV/Å. Atoms tagged 0 stayed where the potentials put them, and those tagged 2 moved as one body. The undoped stacks' and crystalline oxides' values were calculated beforehand in the DFT code, with the same PAW files. A threshold shift is the vacuum step of a blank, which is the same stack with a layer of HfO₂, less this stack's.", "check_against_measurements": "This method missed its check: for six elements, differences between mean shifts were 0.32 V off, where 0.25 was allowed and predicting no change gives 0.44. That supports a large change's direction, and not its size. The other quantities are unchecked. Measured with Ti alone, in other stacks: about +0.25 V for 1 nm of its oxide (Maeng et al., Applied Physics Letters 96, 082905, 2010). No measured shift was compared for V.", "limits": "There is no silicon channel, gate metal or fixed charge, and the layer was put at the interface by hand. The potentials have no explicit long-range electrostatics. PET-MAD's energies favour large dipoles more than r²SCAN's do, so it probably exaggerates differences between layers. The slab's free faces can set its gap. The melt's height is fixed by an assumed volume for each oxide, which the added thickness mostly repeats.", "note": "This is one small glass. Its step scatters from glass to glass by 0.6 to 1.2 V, depending on the layer, so only the mean of many is a prediction. A state's shares are as the DFT code divides it among the atoms, and another division would give other shares.", "zero_of_the_shifts": "The blank only adds HfO₂ to HfO₂, which should shift nothing, yet its vacuum step lies 0.26 ± 0.05 V from that of the stack with no layer, for an unknown cause. So the zero of these shifts is unsure by about that much, and those from the blank were mostly more negative than the measured ones. This layer's mean shift is negative from the blank and positive from the stack with no layer, so the calculation doesn't show which way it moves a threshold.", "threshold_shift_of_all_cells_V": {"mean": -0.18, "standard_error": 0.066, "cells": 126, "mean_from_the_stack_with_no_layer": 0.095}, "r2SCAN": {"vacuum_step_hafnia_less_silica_eV": -1.051, "slab_gap_eV": 2.151, "highest_filled_state_shares": {"O": 0.95, "Si": 0.0, "Hf": 0.05, "Ti": 0.0, "V": 0.0}, "lowest_empty_state_shares": {"O": 0.22, "Si": 0.0, "Hf": 0.01, "Ti": 0.05, "V": 0.71}, "threshold_shift_V": -0.493, "largest_force_left_eV_per_angstrom": 0.104, "dopants": {"Ti": {"effective_coordination_number": 4.2, "oxygen_bond_angstrom": 1.848, "share_of_its_oxygens_on_Si": 0.44, "share_of_its_oxygens_on_Hf": 0.52}, "V": {"effective_coordination_number": 4.08, "oxygen_bond_angstrom": 1.725, "share_of_its_oxygens_on_Si": 0.44, "share_of_its_oxygens_on_Hf": 0.33}}, "Si_O_Si_bridges": 38, "oxygens_on_one_Si": 21, "O_O_bonds": 0}, "structure_from_the_learned_potentials": {"cell_angstrom": [10.5, 10.5, 29.0], "elements": "O Si Si Si O O O Si O O O O O O O Si O O Si Si O O Si O O Si O O Si O Si O Si O Si O O O Si O O O O O Si Si O O O Si O O O O Si O O Si O O O O O Si O Si O Si Si Si O O O O O Hf O Hf O O Hf Hf Hf Hf Hf O O O Hf O O O O Hf O Hf O O O O O O O O O O O O O Hf O Hf Hf O Hf Hf O O O O Hf Hf O O O Hf O O Hf O Hf Hf Hf O O O Hf O O O O Hf O O O O O Ti Ti Ti O O O O O O O O O Ti O V V Ti O O Ti O O", "tags": "1110101001101010110001001000111010000111111011110110101010000101001110101111211111112121212222212212122212221221222111112111222111222211221221211111111111111111111111111", "positions_angstrom": [[7.987, 7.627, 15.166], [7.128, 1.087, 14.392], [7.218, 8.832, 15.981], [6.634, 8.382, 7.324], [4.728, 3.827, 13.118], [3.826, 2.789, 8.639], [8.638, 1.447, 13.916], [9.465, 2.589, 8.091], [0.504, 2.255, 7.628], [1.507, 7.638, 14.544], [1.074, 5.851, 9.87], [0.215, 10.23, 7.585], [7.155, 10.04, 14.88], [9.564, 5.928, 5.904], [7.768, 8.564, 11.154], [0.152, 10.073, 5.95], [9.354, 0.063, 10.835], [6.042, 6.92, 10.107], [8.408, 1.641, 5.655], [4.251, 2.934, 7.099], [5.741, 6.997, 7.326], [6.182, 1.499, 13.145], [5.97, 5.375, 7.246], [7.142, 5.053, 6.183], [5.191, 9.095, 11.052], [5.689, 0.572, 5.917], [8.088, 7.968, 6.78], [10.138, 7.206, 8.215], [3.294, 0.14, 14.241], [1.329, 5.324, 12.726], [5.874, 5.346, 10.092], [8.391, 1.663, 7.289], [3.777, 3.271, 10.166], [6.766, 9.087, 8.766], [2.854, 0.858, 5.962], [1.548, 0.157, 5.29], [4.211, 0.313, 5.247], [1.109, 0.957, 9.834], [10.283, 6.786, 9.728], [3.499, 5.447, 14.684], [4.319, 4.876, 10.252], [0.016, 1.927, 12.23], [2.35, 3.589, 10.804], [4.683, 4.481, 6.8], [9.281, 9.069, 11.389], [7.346, 2.016, 17.143], [4.794, 5.66, 16.892], [9.422, 2.384, 9.706], [3.076, 2.492, 6.037], [4.91, 5.269, 13.825], [9.018, 5.879, 10.239], [6.43, 4.784, 8.682], [10.335, 8.118, 10.609], [9.149, 4.119, 7.695], [6.447, 8.487, 10.253], [2.651, 0.53, 7.573], [8.319, 6.179, 12.943], [9.586, 7.378, 6.681], [9.504, 0.503, 5.256], [8.792, 3.213, 5.256], [6.974, 1.133, 5.066], [4.72, 2.306, 11.056], [6.045, 9.573, 6.411], [4.824, 2.263, 12.684], [5.433, 1.809, 6.953], [8.686, 4.574, 6.201], [6.717, 4.639, 11.279], [9.605, 2.731, 13.472], [10.269, 1.393, 10.723], [1.196, 0.878, 8.206], [9.113, 3.769, 12.213], [10.424, 8.464, 5.784], [8.475, 2.749, 20.268], [1.676, 0.042, 14.257], [8.071, 8.798, 17.423], [8.652, 6.789, 18.339], [10.233, 1.282, 22.119], [10.018, 4.055, 16.394], [8.304, 5.211, 19.654], [8.586, 8.025, 20.054], [3.219, 3.616, 19.821], [10.109, 4.065, 19.822], [4.606, 1.266, 17.316], [10.305, 9.16, 19.776], [6.733, 5.061, 23.507], [1.419, 2.576, 20.324], [4.985, 9.013, 23.872], [5.005, 2.662, 20.323], [4.985, 7.645, 22.401], [0.01, 7.866, 18.215], [3.229, 3.81, 21.921], [6.733, 6.528, 22.113], [10.237, 3.81, 21.924], [10.233, 5.059, 23.51], [3.231, 1.281, 22.116], [6.756, 3.801, 19.846], [4.98, 3.763, 23.872], [1.486, 9.009, 23.873], [4.502, 10.166, 18.657], [10.232, 6.529, 22.117], [3.16, 2.049, 18.482], [1.485, 3.762, 23.884], [1.482, 0.952, 23.934], [8.483, 0.956, 23.933], [5.058, 8.011, 20.078], [8.48, 6.207, 23.931], [6.74, 3.808, 21.924], [4.984, 0.954, 23.926], [0.232, 3.135, 18.144], [4.984, 2.394, 22.4], [6.741, 9.058, 21.918], [1.045, 1.345, 18.649], [1.483, 7.644, 22.399], [1.482, 6.206, 23.931], [8.484, 7.646, 22.399], [10.042, 8.169, 14.637], [6.71, 0.653, 17.867], [9.839, 0.352, 19.002], [6.528, 1.904, 15.695], [1.51, 7.804, 20.298], [10.233, 10.306, 23.504], [3.257, 9.001, 19.791], [9.929, 9.805, 15.665], [5.047, 6.569, 12.881], [3.235, 6.53, 22.117], [6.736, 10.309, 23.503], [10.235, 9.058, 21.917], [6.459, 3.104, 17.967], [6.353, 9.137, 18.602], [10.134, 6.037, 14.997], [1.482, 2.397, 22.408], [8.485, 2.398, 22.406], [3.232, 10.306, 23.503], [8.488, 3.764, 23.883], [1.345, 1.001, 16.73], [4.974, 5.096, 19.765], [3.232, 5.058, 23.508], [6.737, 1.28, 22.114], [10.284, 5.447, 18.123], [4.985, 6.206, 23.934], [8.487, 9.012, 23.874], [1.474, 6.441, 18.733], [3.232, 9.058, 21.916], [1.721, 10.242, 19.687], [8.3, 5.34, 16.709], [1.578, 4.787, 16.062], [9.656, 8.937, 12.933], [7.992, 5.586, 14.915], [4.213, 8.081, 12.248], [1.472, 5.884, 14.463], [6.575, 6.983, 18.412], [0.255, 2.671, 14.707], [1.394, 5.114, 20.182], [8.851, 2.349, 16.818], [6.245, 5.226, 14.711], [2.922, 7.175, 11.419], [2.865, 4.871, 18.184], [3.21, 7.509, 18.362], [3.602, 1.437, 13.307], [2.223, 5.445, 11.17], [3.848, 9.279, 13.555], [3.459, 4.672, 16.452], [8.346, 5.153, 11.665], [4.855, 6.455, 18.608], [4.026, 3.153, 16.301], [5.755, 8.77, 16.701], [0.415, 0.784, 15.284], [8.759, 3.93, 14.568], [3.943, 0.395, 15.716]]}, "structure_after_r2SCAN": {"cell_angstrom": [10.5, 10.5, 29.0], "elements": "O Si Si Si O O O Si O O O O O O O Si O O Si Si O O Si O O Si O O Si O Si O Si O Si O O O Si O O O O O Si Si O O O Si O O O O Si O O Si O O O O O Si O Si O Si Si Si O O O O O Hf O Hf O O Hf Hf Hf Hf Hf O O O Hf O O O O Hf O Hf O O O O O O O O O O O O O Hf O Hf Hf O Hf Hf O O O O Hf Hf O O O Hf O O Hf O Hf Hf Hf O O O Hf O O O O Hf O O O O O Ti Ti Ti O O O O O O O O O Ti O V V Ti O O Ti O O", "tags": "1110101001101010110001001000111010000111111011110110101010000101001110101111211111112121212222212212122212221221222111112111222111222211221221211111111111111111111111111", "positions_angstrom": [[8.176, 7.604, 15.169], [7.298, 1.065, 14.396], [7.441, 8.825, 15.991], [6.634, 8.382, 7.324], [4.922, 3.8, 13.12], [3.826, 2.789, 8.639], [8.801, 1.458, 13.945], [9.465, 2.589, 8.091], [0.504, 2.255, 7.628], [1.694, 7.634, 14.504], [1.295, 5.935, 9.811], [0.215, 10.23, 7.585], [7.354, 10.014, 14.866], [9.564, 5.928, 5.904], [7.958, 8.472, 11.057], [0.152, 10.073, 5.95], [9.43, 0.071, 10.864], [6.094, 6.921, 10.121], [8.408, 1.641, 5.655], [4.251, 2.934, 7.099], [5.741, 6.997, 7.326], [6.355, 1.485, 13.146], [5.97, 5.375, 7.246], [7.142, 5.053, 6.183], [5.393, 9.112, 11.152], [5.689, 0.572, 5.917], [8.088, 7.968, 6.78], [10.138, 7.206, 8.215], [3.473, 0.114, 14.287], [1.474, 5.356, 12.717], [5.952, 5.345, 10.113], [8.391, 1.663, 7.289], [3.843, 3.243, 10.181], [6.766, 9.087, 8.766], [2.854, 0.858, 5.962], [1.548, 0.157, 5.29], [4.211, 0.313, 5.247], [1.154, 0.964, 9.827], [10.458, 6.815, 9.713], [3.697, 5.421, 14.698], [4.408, 4.847, 10.306], [0.139, 1.93, 12.225], [2.428, 3.594, 10.83], [4.683, 4.481, 6.8], [9.436, 9.052, 11.356], [7.586, 1.983, 17.154], [4.992, 5.665, 16.912], [9.452, 2.378, 9.71], [3.076, 2.492, 6.037], [5.105, 5.233, 13.845], [9.247, 5.878, 10.307], [6.43, 4.784, 8.682], [10.544, 8.172, 10.563], [9.149, 4.119, 7.695], [6.569, 8.472, 10.262], [2.651, 0.53, 7.573], [8.47, 6.154, 12.976], [9.586, 7.378, 6.681], [9.504, 0.503, 5.256], [8.792, 3.213, 5.256], [6.974, 1.133, 5.066], [4.8, 2.274, 11.062], [6.045, 9.573, 6.411], [4.984, 2.237, 12.689], [5.433, 1.809, 6.953], [8.686, 4.574, 6.201], [6.857, 4.658, 11.259], [9.769, 2.733, 13.491], [10.332, 1.407, 10.725], [1.196, 0.878, 8.206], [9.235, 3.759, 12.232], [10.424, 8.464, 5.784], [8.739, 2.744, 20.299], [1.854, 0.037, 14.273], [8.318, 8.78, 17.418], [8.913, 6.789, 18.368], [10.51, 1.28, 22.152], [10.245, 4.036, 16.426], [8.549, 5.205, 19.678], [8.848, 8.031, 20.072], [3.5, 3.587, 19.844], [10.354, 4.068, 19.859], [4.846, 1.237, 17.326], [10.582, 9.157, 19.81], [7.01, 5.06, 23.54], [1.697, 2.567, 20.339], [5.262, 9.012, 23.905], [5.281, 2.643, 20.348], [5.262, 7.644, 22.434], [0.273, 7.862, 18.248], [3.506, 3.809, 21.955], [7.01, 6.527, 22.146], [10.514, 3.809, 21.958], [10.51, 5.058, 23.543], [3.508, 1.28, 22.149], [7.023, 3.78, 19.879], [5.257, 3.762, 23.905], [1.763, 9.008, 23.906], [4.77, 10.15, 18.68], [10.509, 6.528, 22.15], [3.428, 2.03, 18.493], [1.762, 3.761, 23.917], [1.759, 0.951, 23.967], [8.76, 0.954, 23.966], [5.337, 8.011, 20.109], [8.756, 6.206, 23.964], [7.017, 3.807, 21.957], [5.261, 0.952, 23.959], [0.41, 3.107, 18.182], [5.261, 2.393, 22.434], [7.018, 9.056, 21.951], [1.3, 1.343, 18.667], [1.76, 7.643, 22.432], [1.759, 6.205, 23.964], [8.761, 7.645, 22.432], [10.221, 8.151, 14.609], [6.987, 0.623, 17.891], [10.104, 0.359, 19.064], [6.709, 1.854, 15.73], [1.785, 7.798, 20.33], [10.51, 10.305, 23.538], [3.529, 8.979, 19.819], [10.119, 9.778, 15.636], [5.252, 6.535, 12.905], [3.512, 6.529, 22.15], [7.012, 10.308, 23.536], [10.512, 9.057, 21.95], [6.722, 3.076, 17.991], [6.62, 9.136, 18.631], [10.342, 6.036, 15.024], [1.759, 2.396, 22.441], [8.762, 2.397, 22.439], [3.509, 10.304, 23.536], [8.765, 3.763, 23.916], [1.539, 1.011, 16.732], [5.233, 5.07, 19.751], [3.509, 5.057, 23.541], [7.014, 1.279, 22.147], [10.534, 5.437, 18.151], [5.262, 6.205, 23.967], [8.764, 9.011, 23.908], [1.73, 6.417, 18.77], [3.509, 9.056, 21.95], [1.999, 10.22, 19.65], [8.535, 5.32, 16.742], [1.785, 4.788, 16.085], [9.792, 8.892, 12.904], [8.175, 5.566, 14.959], [4.408, 8.057, 12.303], [1.664, 5.881, 14.462], [6.843, 6.988, 18.428], [0.452, 2.677, 14.695], [1.635, 5.119, 20.222], [9.08, 2.308, 16.772], [6.431, 5.172, 14.747], [3.128, 7.176, 11.437], [3.068, 4.797, 18.202], [3.478, 7.474, 18.406], [3.79, 1.411, 13.358], [2.378, 5.469, 11.164], [4.026, 9.249, 13.613], [3.662, 4.656, 16.471], [8.487, 5.147, 11.682], [5.13, 6.448, 18.613], [4.248, 3.144, 16.314], [5.991, 8.772, 16.729], [0.591, 0.783, 15.3], [8.958, 3.935, 14.588], [4.116, 0.357, 15.763]]}, "run_times": ["melt and quench of 2 cells with the learned potential PET-MAD, 64 runs (169 atoms): 1,965 to 6,290 s each on 4 vCPUs (AMD EPYC, Intel Xeon).", "r²SCAN relaxation, 128 runs (169 atoms): 113 to 1,026 s each on 16 vCPUs (AMD EPYC, Intel Xeon).", "HSE06 single point, 4 runs (169 atoms): 698 to 1,092 s each on 16 vCPUs (AMD EPYC, Intel Xeon)."]}